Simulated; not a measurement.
{"film": "amorphous InGaZnO₄", "defect": "an oxygen vacancy", "method": "Plane-wave PAW DFT in VASP 6.6.1, with the potentials In_d, Ga_d_GW, Zn, O and H, at 450 eV, in a periodic amorphous cell of about 72 metal atoms, made self-consistent at the one k-point (¼, ¼, ¼). Each run begins with a rough one in PBEsol, which in a charged cell gives a BRMIX warning, as it starts from neutral atoms. Every run is a single point at a structure that r²SCAN relaxed in our DFT code, in a cell that a learned potential had quenched. A defect's structure is a minimum from a search about one site. It needn't be the lowest there, nor its charge the stable one. The cell has one defect for about 100 O, and a uniform background cancels any charge. Its O are matched to the perfect film's by the least movement, which also names any vacant site, and a distance from the defect is from the nearest of that site and its H. r²SCAN and LAK are meta-GGAs, and HSE06 is a screened hybrid. A hyperfine coupling, as ESR or ENDOR sees it, is between the cell's one unpaired electron and a nucleus, with the atoms at rest, scalar relativity and no spin–orbit coupling. It has an isotropic (Fermi contact) part and a dipolar one, and its principal values include both. The core's polarisation is included for O, and left out for the metals. The nuclear g-factors are 5.586 for ¹H, −0.758 for ¹⁷O, 1.231 for ¹¹⁵In, 1.344 for ⁶⁹Ga and 0.350 for ⁶⁷Zn, from PySCF's table. An atom's spin is that within its own sphere, so the atoms' spins add up to less than one, and H's small sphere holds only about 37% of a neutral H atom's. The spread is the share of the atoms over which the spin lies, by the participation ratio of their spins' sizes. The pattern's standard deviation is that in field of all the ESR lines together, resolved splittings included, from the couplings of all the cell's In, Ga and H, taken as those isotopes, over all directions, at a g of 2 and in a much greater field. It isn't one line's width, and where one nucleus gives most of it, ESR may see separate lines. In, Ga and Zn count as bonded to O within 2.65, 2.35 and 2.5 Å, and to H within 2.45, 2.2 and 2.25, and H to O within 1.3.", "film's_making": "The film is modelled by 8 cubic, periodic and stoichiometric cells of 168 atoms, with no surface and no hydrogen of their own. A learned potential cooled each from a melt, at 10 K/ps from 1,900 to 700 K, at no pressure. r²SCAN relaxed the cells to zero pressure, though a cube keeps a shear stress of about 1 GPa, and aged them: it put a vacancy (neutral, and +2) or a proton at each O, or a hydride beside each metal atom, relaxed, undid that and relaxed again, and kept any form that was over 0.04 eV lower with no O–O or metal–metal bond. A wider search can still find lower ones. A sputtered or ALD film isn't made so, and its structure may differ.", "known_errors": "Such a form is almost never the stable one, and many sites have none. Of about 2,100, 99% lay over the mean of the two neighbouring charges in HSE06, and a neutral H atom by 1.7 to 3.2 eV. In eight small radicals in r²SCAN, each element's largest principal values were on average within 3% of those of PySCF with all electrons. In another, whose spin lies in a p orbital of O, r²SCAN's isotropic part there was 50% too large, and HSE06's 4%. At a Zn with spin in its d shell, the core's term that is left out can exceed the isotropic coupling. In six defects' cells in r²SCAN, four k-points moved the largest isotropic coupling by at most 3%, though in three the gap closed, so a larger cell, which wasn't tried, might not hold the electron so. LAK's and HSE06's values are at r²SCAN's structure, and would differ at their own. No second code has repeated a film.", "lab_check": "Against the largest principal values at ten nuclei, of interstitial Zn in ZnSe, H in CaF₂, muonium in MgO and the radicals ZnH, GaO and InO, HSE06's median miss was 5%, with eight within 30%, which passes our bars of 15% and three quarters. r²SCAN's was 5%, and LAK's 6%. But the only Ga and In among them, in GaO and InO, were 46 and 68% too small in HSE06, 30 and 44% in r²SCAN, and 10 and 12% in LAK. We found no measured coupling of a vacancy, or in a film.", "series": "Hyperfine couplings: oxygen vacancies in amorphous InGaZnO₄", "cell": {"name": "cell 4, site 92", "atoms_with_no_defect": "In24 Ga24 Zn24 O96", "side_Å": 12.96, "film's_density_g/cm³": 5.84}, "charge": "+1", "metals_about_the_vacant_site_in_the_perfect_film": "In3Zn", "atoms_within_4_Å_of_the_defect_or_described_below,_by_their_numbers_in_this_cell,_xyz_in_Å": "the vacant site: 0.00 0.00 0.00; Zn 64: -1.42 0.53 0.97; In 16: 1.89 0.44 -0.22; O 144: 1.58 -1.67 -0.30; In 23: -1.25 -0.57 -1.90; In 10: 0.22 -2.18 1.18; O 166: -2.55 0.64 -0.62; O 152: -1.52 -1.19 2.00; O 146: -1.53 -2.30 -0.35; O 87: 2.03 2.44 -0.62; O 130: 2.31 0.41 -2.37; O 125: 1.36 -1.42 2.79; O 153: 0.03 -1.99 -2.79; O 104: -0.83 0.88 -3.24; O 114: -2.09 1.61 2.36; Ga 35: 1.31 -2.80 -1.79; O 148: 3.42 0.55 1.34; Ga 40: -2.89 -2.24 1.16; In 0: -4.61 0.02 -0.24", "electrons": "one more than O²⁻, OH⁻, H⁻ and H₂ need", "spin's_spread": {"r²SCAN": 0.071, "LAK": 0.069, "HSE06": 0.062}, "atom_with_the_most_spin_in_its_sphere": {"r²SCAN": "In 16", "LAK": "In 16", "HSE06": "In 16"}, "nuclei,_which_are_any_H_and_the_atoms_with_the_most_spin_or_contact_density": [{"nucleus": "¹¹⁵In of atom 16", "neighbours": "O at 2.04, 2.14, 2.19 and 2.19 Å; nearest metal Zn at 3.13 Å", "from_the_defect_Å": 1.96, "in_the_perfect_film": "O at 2.06, 2.09, 2.16, 2.17 and 2.25 Å; nearest metal Zn at 3.03 Å", "moved_from_there_Å": 0.18, "spin_in_s,_p_and_d": {"r²SCAN": "0.035 0.037 0.012", "LAK": "0.033 0.039 0.012", "HSE06": "0.042 0.039 0.013"}, "isotropic_coupling_MHz": {"r²SCAN": 1057, "LAK": 945, "HSE06": 1150}, "principal_values_MHz": {"r²SCAN": [1010, 1015, 1146], "LAK": [897, 898, 1040], "HSE06": [1101, 1103, 1246]}}, {"nucleus": "¹⁷O of atom 144", "neighbours_(and_how_many_O_each_metal_has)": "Ga at 1.89 Å (4 O), In at 2.07 Å (5 O), In at 2.14 Å (4 O)", "from_the_defect_Å": 2.32, "in_the_perfect_film": "Ga at 1.89 Å (4 O), Zn at 2.12 Å (4 O), In at 2.16 Å (6 O), In at 2.25 Å (5 O)", "moved_from_there_Å": 0.39, "spin_in_s,_p_and_d": {"r²SCAN": "0.008 0.070 0.000", "LAK": "0.008 0.072 0.000", "HSE06": "0.009 0.069 0.000"}, "isotropic_coupling_MHz": {"r²SCAN": -70, "LAK": -70, "HSE06": -76}, "principal_values_MHz": {"r²SCAN": [-56, -56, -97], "LAK": [-57, -57, -97], "HSE06": [-62, -62, -105]}}, {"nucleus": "⁶⁷Zn of atom 64", "neighbours": "O at 1.88, 1.95 and 2.01 Å; nearest metal In at 2.99 Å", "from_the_defect_Å": 1.8, "in_the_perfect_film": "O at 1.85, 1.91, 1.99 and 2.11 Å; nearest metal In at 2.97 Å", "moved_from_there_Å": 0.12, "spin_in_s,_p_and_d": {"r²SCAN": "0.035 0.038 0.005", "LAK": "0.034 0.038 0.006", "HSE06": "0.035 0.037 0.005"}, "isotropic_coupling_MHz": {"r²SCAN": 156, "LAK": 146, "HSE06": 151}, "principal_values_MHz": {"r²SCAN": [148, 150, 171], "LAK": [137, 139, 162], "HSE06": [143, 145, 165]}}, {"nucleus": "¹⁷O of atom 87", "neighbours_(and_how_many_O_each_metal_has)": "In at 2.04 Å (4 O), In at 2.06 Å (5 O), In at 2.24 Å (6 O)", "from_the_defect_Å": 3.23, "in_the_perfect_film": "In at 2.05 Å (5 O), In at 2.06 Å (5 O), In at 2.19 Å (6 O)", "moved_from_there_Å": 0.11, "spin_in_s,_p_and_d": {"r²SCAN": "0.004 0.060 0.000", "LAK": "0.005 0.067 0.000", "HSE06": "0.005 0.058 0.000"}, "isotropic_coupling_MHz": {"r²SCAN": -36.8, "LAK": -39.2, "HSE06": -36.0}, "principal_values_MHz": {"r²SCAN": [-25.1, -25.4, -60.0], "LAK": [-27.4, -27.5, -62.8], "HSE06": [-24.6, -24.9, -58.6]}}, {"nucleus": "¹¹⁵In of atom 23", "neighbours": "O at 2.02, 2.11, 2.11, 2.18 and 2.34 Å; nearest metal Ga at 2.90 Å", "from_the_defect_Å": 2.34, "in_the_perfect_film": "O at 2.04, 2.14, 2.15, 2.18, 2.22 and 2.45 Å; nearest metal Ga at 2.95 Å", "moved_from_there_Å": 0.17, "spin_in_s,_p_and_d": {"r²SCAN": "0.009 0.010 0.005", "LAK": "0.007 0.010 0.005", "HSE06": "0.011 0.011 0.005"}, "isotropic_coupling_MHz": {"r²SCAN": 265, "LAK": 198, "HSE06": 289}, "principal_values_MHz": {"r²SCAN": [250, 251, 294], "LAK": [183, 184, 229], "HSE06": [272, 273, 322]}}, {"nucleus": "¹¹⁵In of atom 0", "neighbours": "O at 2.06, 2.10, 2.18, 2.22 and 2.26 Å; nearest metal Zn at 3.11 Å", "from_the_defect_Å": 4.61, "in_the_perfect_film": "O at 2.05, 2.11, 2.11, 2.25 and 2.32 Å; nearest metal Zn at 3.12 Å", "moved_from_there_Å": 0.06, "spin_in_s,_p_and_d": {"r²SCAN": "0.005 0.002 0.000", "LAK": "0.005 0.003 0.000", "HSE06": "0.005 0.002 0.000"}, "isotropic_coupling_MHz": {"r²SCAN": 158, "LAK": 133, "HSE06": 143}, "principal_values_MHz": {"r²SCAN": [155, 156, 164], "LAK": [129, 130, 139], "HSE06": [140, 140, 149]}}], "ESR_pattern's_standard_deviation_mT": {"whole": {"r²SCAN": 113.5, "LAK": 100.5, "HSE06": 123.1}, "without_the_nucleus_that_adds_most": {"r²SCAN": 33.0, "LAK": 25.4, "HSE06": 34.4}}, "run_times": ["r²SCAN single point with spin, and hyperfine couplings, in VASP (167 atoms): 1,807 s on 16 vCPUs (AMD EPYC).", "LAK single point with spin, and hyperfine couplings, in VASP (167 atoms): 2,553 s on 16 vCPUs (AMD EPYC).", "HSE06 single point with spin, and hyperfine couplings, in VASP (167 atoms): 3,360 s on 32 vCPUs (Intel Xeon)."]}